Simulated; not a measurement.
{"formula": "RhAgZn2", "space_group": "P4/mmm", "property": "electric field gradients and quadrupole couplings", "method": {"name": "r²SCAN", "program": "dft", "known_error": "In our tests on 74 crystals, 83 quadrupole couplings of various elements lay typically 10% from the measured ones, and within 25% four times in five, though small ones can be far off."}, "notes": ["The gradients are for atoms at rest. Vzz is the tensor's principal value of largest size. A coupling is the size of eQVzz/h, for the isotope's tabulated quadrupole moment Q (Stone, IAEA, INDC(NDS)-0833, 2021)."], "caution": "Some of these results are doubtful; see the notes after them.", "values": {"sites": {"Rh": {"Vzz_1e21_V_per_m2": 1.8, "asymmetry": 0.0}, "Ag": {"Vzz_1e21_V_per_m2": 11.2, "asymmetry": 0.0}, "Zn": {"Vzz_1e21_V_per_m2": 4.6, "asymmetry": 0.01, "Vzz_axis": "at right angles to c", "isotope": "67Zn", "quadrupole_coupling_size_MHz": 13.6, "highest_NQR_line_MHz": 4.07}}}, "structure": {"cell": {"a": 4.051, "c": 3.465}, "sites": [["Rh", "1a", 0, 0, 0], ["Ag", "1c", 0.5, 0.5, 0], ["Zn", "2e", 0, 0.5, 0.5]], "relaxed_in": "r²SCAN", "starting_structure": "a calculated one from the Alexandria database"}, "ground_state": {"method": "r²SCAN", "program": "dft", "energy_above_hull_meV_per_atom": 41, "magnetic_order": "none"}, "notes_on_the_results": {"notes": ["Among the atoms of Zn, Vzz lies along 2 different directions.", "At Rh and Ag, a coarser mesh of k-points may change the gradient by up to a quarter, or by 0.04 × 10²¹ V/m² where it is small."]}, "run_times": {"this_property": ["r²SCAN single point with electric field gradients (4 atoms, 17,248 k-points): 17 s on 16 vCPUs (AMD EPYC).", "r²SCAN single point with electric field gradients (4 atoms, 6,664 k-points): 28 s on 4 vCPUs (AMD EPYC).", "Together these used 6.4 vCPU-minutes."]}}